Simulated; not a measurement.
{"step": "Al(CH3)2I* → Al(CH3)I* + CH3*", "face": "Mo(111)", "about": "Part of a network of reactions for the thermal atomic layer deposition of Mo on itself. The slab was cut from the crystal at rev-vdW-DF2's lattice (a = 3.149 Å), and is 9.7 Å thick, with its lowest 50% of atoms held. In rev-vdW-DF2 its surface energy is 8% above that of the lowest face that was tried, (110). In rev-vdW-DF2's tests of this slab with Cl, CO and an adatom, a finer k-mesh than the energies' moved an energy of adsorption by up to 0.03 eV (1.5%), a wider cell (where the site was the same) by 0.010 eV (0.6%), and more held layers by 0.06 eV (3.7%), where the percentages are of those energies' mean size.", "method": "Plane-wave PAW DFT in our DFT code. rev-vdW-DF2 made the structures and vibrations, from starts that learned potentials proposed, and r²SCAN+rVV10, optB88-vdW and RPBE are single points on those structures. optB88-vdW is close kin to rev-vdW-DF2, so their agreement shows little, and RPBE has no dispersion, so it binds large fragments too weakly. A star marks what is adsorbed. Each fragment is alone in its cell on a clean face, where a film that grows is crowded and rough. Energies are electronic, with no zero-point energy unless they say so. The slab is Mo84, with its lowest 42 atoms held, in a cell of 1.20 nm² by 25 Å, with a dipole correction. Its k-mesh is 2×2 shifted for structures and 3×3 shifted for energies, which are extrapolated from a Gaussian smearing of 0.2 eV. Each energy had a search for lower electronic states. rev-vdW-DF2's also tested for a magnet, and the other methods have spin only where it found one. Wavenumbers are with the slab held still, so by the reduced mass the stretch of a bond to one of its atoms is too low, by up to about half where that atom is much the lighter. Reactants and products are each at their lowest found, and apart, from runs that aren't among those timed here. Free molecules and solids were relaxed in rev-vdW-DF2 too, in cells and meshes of their own, and each method has one cutoff for them and the slab. Atoms count as bonded within 1.22 times the sum of their covalent radii plus 0.1 Å, and hollows of different stacking aren't told apart.", "search": "The learned potential PET-MAD began 18 scans and 40 guesses with the bonds half made, and refined the lowest, which it also tried at 24 other places. Another learned potential climbed from 32 copies of the lowest tops. DFT tried 3 of the lowest paths, and a lower one may exist. Moves between sites and conformers are taken to be faster than the step. One calculator jumped between all these structures, which is the likely cause of any warning on its trajectory's energy.", "known_errors": ["Against 15 barriers of small molecules on Ru, Rh, Ir and NiAl, derived from measurements (three are those of functionals that match molecular beams, one of them RPBE), the mean absolute error was 0.41 eV (46% of the mean size) in rev-vdW-DF2, 0.50 (55%) in r²SCAN+rVV10, 0.35 (39%) in optB88-vdW and 0.16 (18%) in RPBE. On average rev-vdW-DF2 put the 7 from the gas 0.56 eV (77%) too low, the 5 splittings on the surface 0.29 eV (31%) too low and the 3 recombinations 0.28 eV (22%) too high. In rev-vdW-DF2, 29 differences between them of over 0.2 eV (0.87 on average) were 58% off, and 86% had the right sign. So rev-vdW-DF2 missed our pass mark (0.2 eV and 25%, with differences under 50% off and 85% right in sign). RPBE met it. Trends between faces are barely tested. No measured case had a halogen, a precursor or a large ligand, or was on Mo or a silicide.", "In all 26 whole reactions that were checked against tabulated enthalpies (of metal halides, carbonyls and RuO₄), all four methods put the way from the gaseous precursor to the film too far uphill, by a mean 1.6 to 1.9 eV a molecule (47% to 57% of the mean size). Their spread doesn't show this error, and how it's shared among the steps is unknown.", "A random 162 steps were searched again on PET-MAD alone, about three times as hard and from another seed. In rev-vdW-DF2 its top was over 0.1 eV lower (about 14% of a typical barrier) in 24, and that much higher in 11. Only 10 of the lower ones were converged saddles that lead to the products, and those were at most 0.5 eV lower.", "As a test of the program alone, VASP made r²SCAN+rVV10 single points on the same structures for 1099 steps of smaller fragments without spin. Its barriers differed from our DFT code's by a mean 0.004 eV (0.6% of their mean size), and by at most 0.03."], "outcome": "The top is a saddle that was converged on DFT's forces, with a negative curvature along its mode. DFT relaxations from its two sides gave the structures before and after it. Those could stop at 0.05 eV/Å, so either may be a shelf and no true minimum.", "top_above_the_reactants_eV": {"rev-vdW-DF2": 0.49, "r²SCAN+rVV10": 0.49, "optB88-vdW": 0.52, "RPBE": 0.58, "range": "0.09 eV, 17% of their mean size (0.03 eV without RPBE)"}, "top_above_the_free_molecule_eV": {"rev-vdW-DF2": -3.04, "r²SCAN+rVV10": -3.53, "optB88-vdW": -2.87, "RPBE": -1.71, "range": "1.82 eV, 65% of their mean size (0.66 eV without RPBE)", "signs": "agree"}, "reaction_energy_eV": {"rev-vdW-DF2": 0.04, "r²SCAN+rVV10": 0.02, "optB88-vdW": 0.06, "RPBE": 0.07, "range": "0.05 eV, of values near zero (0.04 eV without RPBE)", "signs": "too near zero to tell"}, "rates": {"about": "By transition-state theory, at kT/h over the highest in free energy of the top and the two sides, with no tunnelling, diffusion or count of equivalent paths. Where two fragments meet, a constant is per site, and is to be multiplied by both coverages. The adsorbate's atoms vibrate harmonically on a rigid slab, with imaginary modes and those under 50 cm⁻¹ raised to that, which understates the entropy of what is loosely bound.", "°C": [200, 300, 400], "forward": {"rev-vdW-DF2_zero_point_change_to_the_top_eV": -0.03, "rev-vdW-DF2_prefactor_over_the_top_at_300_°C_per_s": "2.6e+12", "log10_rate_constant_per_s": {"rev-vdW-DF2": [7.6, 8.4, 9.0], "r²SCAN+rVV10": [7.5, 8.4, 9.0], "optB88-vdW": [7.2, 8.1, 8.8], "RPBE": [6.5, 7.6, 8.3], "range": [1.1, 0.8, 0.7], "range_without_RPBE": [0.4, 0.3, 0.2]}}, "backward": {"rev-vdW-DF2_zero_point_change_to_the_top_eV": -0.01, "rev-vdW-DF2_prefactor_over_the_top_at_300_°C_per_s": "2.8e+12", "log10_rate_constant_per_s": {"rev-vdW-DF2": [7.7, 8.6, 9.1], "r²SCAN+rVV10": [7.5, 8.4, 9.0], "optB88-vdW": [7.6, 8.4, 9.0], "RPBE": [7.0, 8.0, 8.7], "range": [0.7, 0.6, 0.4], "range_without_RPBE": [0.2, 0.2, 0.1]}}, "from_the_gas": {"about": "Of an ideal gas that is trapped at every collision, and then either leaves or takes this step, on 15 sites a nm².", "collisions_per_site_and_s_at_10_Pa": [6000.0, 5400.0, 5000.0], "log10_chance_per_collision": {"rev-vdW-DF2": [0.0, 0.0, 0.0], "r²SCAN+rVV10": [0.0, 0.0, 0.0], "optB88-vdW": [0.0, 0.0, 0.0], "RPBE": [0.0, 0.0, 0.0], "range": [0.0, 0.0, 0.0], "range_without_RPBE": [0.0, 0.0, 0.0]}}}, "in_rev-vdW-DF2": {"apart": {"Al(CH3)2I*": "Al to 7 Mo; C to 1 Mo (×2); I to 1 Mo", "Al(CH3)I*": "Al to 7 Mo; C to 1 Mo; I to 1 Mo", "CH3*": "C to 3 Mo"}, "along_the_path": {"before": {"eV_against_the_top_on_the_structures_mesh": -0.49, "parting_Al1–C6_Å": 2.18, "bonded": "Al to 7 Mo; C to 1 Mo (×2); I to 1 Mo"}, "top": {"eV_against_the_top_on_the_structures_mesh": 0.0, "parting_Al1–C6_Å": 2.63, "bonded": "Al to 7 Mo; C to 1 Mo; C to 2 Mo; I to 1 Mo"}, "after": {"eV_against_the_top_on_the_structures_mesh": -0.02, "parting_Al1–C6_Å": 3.09, "bonded": "Al to 7 Mo; C to 1 Mo; C to 2 Mo; I to 1 Mo"}}, "at_the_top": {"bonds_to_the_slab_Å": {"Al1–Mo(s)": [2.61, 2.66, 2.85, 2.86, 3.02, 3.05, 3.18], "C2–Mo(s)": [2.27], "C6–Mo(s)": [2.27, 2.57], "I10–Mo(s)": [2.84]}, "own_bonds_Å": {"Al1–C2": 2.2, "Al1–I10": 2.79}, "bader_charge_e": -0.45, "bader_charges_e": {"Al1": 1.34, "C2": -0.7, "C6": -0.54, "I10": -0.6}, "work_function_eV": {"clean": 4.27, "with_it": 4.08}, "d_band_centre_of_the_bonded_atoms_when_clean_eV": -0.17, "largest_move_of_a_slab_atom_Å": 0.15, "wavenumbers_cm-1": "52i 23 46 102 142 159 187 224 237 272 286 329 368 396 485 500 548 607 1151 1167 1285 1352 1361 1382 2573 2837 2860 2921 2960 2982", "structure_Å": "Al1 0.00 0.00 1.05; C2 -0.59 1.71 2.29; H3 -0.49 1.05 3.16; H4 0.14 2.53 2.45; H5 -1.63 2.12 2.36; C6 -2.43 -0.73 1.71; H7 -3.09 0.19 1.57; H8 -3.15 -1.56 1.90; H9 -1.92 -0.53 2.67; I10 1.96 -0.83 2.85; Mo(s) 0.03 -0.13 -1.56; Mo(s) 0.86 -2.54 -0.67; Mo(s) 1.72 1.80 -0.71; Mo(s) -2.49 0.36 -0.62; Mo(s) 2.64 -0.60 0.10; Mo(s) -1.66 -2.09 0.06; Mo(s) -0.77 2.38 0.12"}}, "notes": ["No barrier was sought between the gas and its adsorbed state."], "run_times": ["a search for a fragment's poses with the learned potential PET-MAD (94 atoms): 589 s on 16 vCPUs (AMD EPYC).", "a search for a step's saddles with the learned potential PET-MAD (94 atoms): 1,144 s on 16 vCPUs (AMD EPYC).", "rev-vdW-DF2 search for a saddle and its ends in our DFT code, with the learned potential PET-MAD choosing the steps, 2 runs (94 atoms): 1,419 to 1,583 s each on 16 vCPUs (Intel Xeon).", "rev-vdW-DF2 relaxation of a slab in our DFT code (84 atoms): 71 s on 16 vCPUs (Intel Xeon).", "rev-vdW-DF2 single point on a slab in our DFT code, with a search for lower electronic states, 3 runs (84 to 94 atoms): 55 to 929 s each on 16 vCPUs (AMD EPYC, Intel Xeon).", "r²SCAN+rVV10 single point on a slab in our DFT code, with a search for lower electronic states, 2 runs (84 to 94 atoms): 183 to 250 s each on 16 vCPUs (AMD EPYC).", "optB88-vdW single point on a slab in our DFT code, with a search for lower electronic states, 2 runs (84 to 94 atoms): 81 to 158 s each on 16 vCPUs (AMD EPYC, Intel Xeon).", "RPBE single point on a slab in our DFT code, with a search for lower electronic states, 2 runs (84 to 94 atoms): 68 to 168 s each on 16 vCPUs (AMD EPYC, Intel Xeon).", "searches for saddles and their ends with a learned potential, and not DFT (94 atoms): 43 s on one shared H100.", "rev-vdW-DF2 force constants of an adsorbate by finite differences in our DFT code, 2 runs (94 atoms): 761 to 1,897 s each on 16 vCPUs (AMD EPYC, Intel Xeon)."]}